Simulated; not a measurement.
{"material": "amorphous SiO₂/largely crystalline HfO₂ with an oxide layer of Y", "family": "dipole layers between amorphous silica and largely crystalline hafnia", "design": {"dopant": "Y", "codopant": null, "share": 50}, "added_cations_1e14_per_cm2": {"Y": 7.26}, "method": "Learned potentials made this structure. NEP89 quenched the two films, and PET-MAD relaxed them, and then, with every mass set to 25 u, melted the middle of the stack at 5000 K, held it at 3200 K for 4.5 ps, cooled it to 1400 K in 9 ps and then to 100 K, and relaxed it. r²SCAN at 500 eV (PAW, Γ point, dipole correction) then relaxed it for up to 12 steps, towards 0.12 eV/Å. Atoms tagged 0 stayed where the potentials put them, and those tagged 2 moved as one body. The undoped stacks' and crystalline oxides' values were calculated beforehand in the DFT code, with the same PAW files. A threshold shift is the vacuum step of a blank, which is the same stack with a layer of HfO₂, less this stack's.", "check_against_measurements": "This method missed its check: for six elements, differences between mean shifts were 0.32 V off, where 0.25 was allowed and predicting no change gives 0.44. That supports a large change's direction, and not its size. The other quantities are unchecked. Measured with Y alone, in other stacks: −0.14 V for 0.1 nm of its oxide, and −0.22 V for 0.7 nm (Zheng et al., IEEE Transactions on Electron Devices, 2022).", "limits": "There is no silicon channel, gate metal or fixed charge, and the layer was put at the interface by hand. The potentials have no explicit long-range electrostatics. PET-MAD's energies favour large dipoles more than r²SCAN's do, so it probably exaggerates differences between layers. The slab's free faces can set its gap. The melt's height is fixed by an assumed volume for each oxide, which the added thickness mostly repeats.", "note": "This is one small glass. Its step scatters from glass to glass by 0.6 to 1.2 V, depending on the layer, so only the mean of many is a prediction. A state's shares are as the DFT code divides it among the atoms, and another division would give other shares.", "zero_of_the_shifts": "The blank only adds HfO₂ to HfO₂, which should shift nothing, yet its vacuum step lies 0.26 ± 0.05 V from that of the stack with no layer, for an unknown cause. So the zero of these shifts is unsure by about that much, and those from the blank were mostly more negative than the measured ones.", "threshold_shift_of_all_cells_V": {"mean": -0.468, "standard_error": 0.07, "cells": 128, "mean_from_the_stack_with_no_layer": -0.203}, "r2SCAN": {"vacuum_step_hafnia_less_silica_eV": -1.396, "slab_gap_eV": 4.526, "highest_filled_state_shares": {"Si": 0.0, "O": 0.95, "Hf": 0.04, "Y": 0.01}, "lowest_empty_state_shares": {"Si": 0.0, "O": 0.4, "Hf": 0.6, "Y": 0.0}, "threshold_shift_V": -0.399, "largest_force_left_eV_per_angstrom": 0.067, "dopants": {"Y": {"effective_coordination_number": 5.38, "oxygen_bond_angstrom": 2.273, "share_of_its_oxygens_on_Si": 0.38, "share_of_its_oxygens_on_Hf": 0.76}}, "Si_O_Si_bridges": 40, "oxygens_on_one_Si": 16, "O_O_bonds": 0}, "structure_from_the_learned_potentials": {"cell_angstrom": [10.5, 10.5, 29.0], "elements": "Si O O Si O O Si O O O O O O O O O O O Si Si O Si O O O O Si Si O O Si O O Si Si O Si O Si Si O O O O Si Si O O O O O O O Si Si O O O Si Si Si O O Si O O O Si O O O Si O O O O Hf O O O O Hf O O O O Hf O O O O O O Hf O Hf O O Hf O O O O Hf Hf Hf Hf Hf O Hf Hf Hf Hf O Hf Hf Hf O Hf O O O O Hf O Hf O O O O O O O O O O Hf O O Hf O Hf O O O O Y O O Y O O Y O O Y O Y Y O O Y O Y", "tags": "00100110100011011001000010011011101100100111100001101101110010010111010111121121111211222212122221221222112121112122112211122111221212221122211211111111111111111111", "positions_angstrom": [[9.808, 4.388, 6.019], [6.827, 3.411, 7.813], [2.106, 9.858, 11.296], [0.954, 9.727, 6.467], [6.502, 7.398, 5.471], [4.778, 6.719, 10.017], [2.957, 4.47, 9.129], [2.878, 5.903, 8.375], [8.42, 7.66, 9.826], [0.759, 0.532, 5.481], [5.803, 4.938, 6.023], [9.678, 7.114, 7.475], [6.471, 3.99, 10.438], [6.672, 3.231, 13.179], [9.866, 4.404, 7.634], [2.943, 8.327, 9.165], [9.917, 2.751, 9.982], [4.779, 7.23, 7.308], [6.358, 0.833, 6.455], [9.336, 1.477, 10.791], [8.28, 4.0, 5.625], [10.03, 7.358, 5.911], [0.396, 3.266, 5.526], [7.738, 0.859, 7.353], [7.826, 1.842, 11.352], [0.888, 8.255, 5.785], [6.811, 3.658, 6.217], [9.483, 7.965, 11.05], [4.78, 10.338, 11.217], [4.859, 0.7, 7.171], [10.493, 3.977, 9.075], [4.482, 5.807, 12.68], [8.662, 4.29, 11.961], [3.263, 0.778, 7.605], [5.819, 3.258, 9.112], [3.162, 4.792, 10.751], [3.914, 7.117, 8.651], [10.159, 9.804, 7.489], [7.323, 9.343, 15.047], [6.037, 6.415, 6.666], [4.265, 3.652, 8.632], [0.752, 4.539, 12.491], [5.59, 1.758, 9.684], [1.588, 3.682, 8.908], [3.835, 6.223, 11.267], [0.844, 1.93, 6.332], [7.196, 6.24, 7.825], [6.655, 10.052, 5.474], [10.175, 5.834, 5.345], [3.525, 2.052, 11.581], [0.417, 8.22, 10.323], [2.39, 1.992, 6.894], [2.645, 7.286, 11.512], [4.249, 1.153, 10.417], [7.415, 8.677, 5.868], [10.015, 1.164, 15.014], [8.846, 9.125, 12.038], [3.206, 0.898, 9.199], [9.21, 0.554, 8.0], [8.287, 7.394, 8.243], [2.08, 8.823, 15.417], [6.299, 2.237, 5.61], [8.869, 8.301, 5.224], [2.015, 8.483, 10.539], [10.222, 1.77, 7.531], [10.284, 5.236, 10.066], [10.126, 0.981, 12.112], [7.324, 3.402, 11.736], [7.6, 8.695, 7.51], [9.101, 0.376, 9.607], [2.43, 9.941, 7.135], [10.017, 5.155, 11.689], [6.318, 5.929, 20.133], [6.291, 9.854, 16.219], [4.929, 8.231, 18.578], [6.294, 9.082, 23.765], [8.209, 6.693, 19.627], [2.695, 0.274, 20.06], [2.795, 9.084, 23.767], [9.781, 5.374, 20.108], [9.78, 2.72, 19.161], [1.036, 1.489, 19.594], [6.372, 0.263, 20.075], [4.54, 6.679, 21.763], [0.911, 5.46, 17.93], [2.494, 2.782, 19.085], [4.538, 2.681, 23.339], [9.792, 6.643, 23.724], [1.042, 9.404, 21.954], [2.792, 3.83, 23.776], [8.06, 5.384, 18.115], [6.289, 1.388, 23.71], [10.07, 7.827, 19.275], [2.792, 0.019, 22.234], [1.034, 1.433, 21.754], [6.294, 0.019, 22.237], [4.538, 1.428, 21.753], [4.662, 0.435, 17.943], [9.793, 0.023, 22.24], [9.794, 9.086, 23.772], [7.721, 8.243, 18.454], [4.543, 9.402, 21.948], [8.042, 1.432, 21.758], [4.544, 7.935, 23.344], [9.795, 4.215, 17.859], [6.504, 4.254, 17.283], [1.039, 2.681, 23.344], [9.856, 10.202, 13.653], [6.287, 3.83, 23.767], [1.057, 6.533, 19.647], [8.089, 1.535, 19.596], [4.763, 0.999, 15.894], [8.045, 7.935, 23.344], [8.846, 8.997, 15.513], [6.29, 5.27, 22.243], [2.791, 5.27, 22.249], [6.338, 9.659, 18.319], [1.257, 8.488, 16.755], [1.043, 7.937, 23.349], [9.79, 1.391, 23.714], [6.084, 2.498, 16.121], [2.047, 1.898, 14.0], [8.076, 0.379, 18.002], [9.792, 5.273, 22.25], [8.045, 6.681, 21.762], [1.364, 1.532, 15.886], [9.8, 0.307, 20.119], [6.584, 2.847, 18.973], [8.043, 4.155, 21.957], [8.046, 9.404, 21.951], [0.976, 0.48, 17.803], [2.792, 6.642, 23.72], [8.423, 3.654, 16.458], [2.788, 1.388, 23.705], [1.041, 4.157, 21.962], [6.295, 6.64, 23.714], [4.477, 6.199, 14.668], [2.798, 5.375, 20.176], [4.537, 4.152, 21.952], [8.04, 2.684, 23.344], [9.789, 3.832, 23.776], [4.429, 6.49, 19.561], [4.644, 4.971, 18.147], [1.038, 6.684, 21.766], [3.238, 7.757, 15.032], [1.171, 9.369, 14.144], [2.897, 9.496, 18.247], [3.267, 2.268, 16.397], [5.906, 5.498, 15.805], [3.046, 0.253, 12.942], [6.522, 8.46, 13.962], [3.178, 4.81, 14.969], [2.683, 4.208, 17.272], [5.002, 0.486, 13.977], [9.657, 6.698, 12.053], [2.631, 3.72, 12.946], [0.704, 3.209, 16.676], [7.877, 2.399, 14.804], [4.512, 1.958, 19.577], [2.612, 7.728, 19.37], [2.885, 10.244, 15.814], [9.708, 9.318, 17.714], [7.768, 0.215, 14.082], [6.527, 10.014, 12.384]]}, "structure_after_r2SCAN": {"cell_angstrom": [10.5, 10.5, 29.0], "elements": "Si O O Si O O Si O O O O O O O O O O O Si Si O Si O O O O Si Si O O Si O O Si Si O Si O Si Si O O O O Si Si O O O O O O O Si Si O O O Si Si Si O O Si O O O Si O O O Si O O O O Hf O O O O Hf O O O O Hf O O O O O O Hf O Hf O O Hf O O O O Hf Hf Hf Hf Hf O Hf Hf Hf Hf O Hf Hf Hf O Hf O O O O Hf O Hf O O O O O O O O O O Hf O O Hf O Hf O O O O Y O O Y O O Y O O Y O Y Y O O Y O Y", "tags": "00100110100011011001000010011011101100100111100001101101110010010111010111121121111211222212122221221222112121112122112211122111221212221122211211111111111111111111", "positions_angstrom": [[9.808, 4.388, 6.019], [6.827, 3.411, 7.813], [2.052, 9.886, 11.215], [0.954, 9.727, 6.467], [6.502, 7.398, 5.471], [4.858, 6.737, 9.93], [2.97, 4.482, 9.141], [2.878, 5.903, 8.375], [8.44, 7.635, 9.822], [0.759, 0.532, 5.481], [5.803, 4.938, 6.023], [9.678, 7.114, 7.475], [6.484, 4.024, 10.394], [6.651, 3.271, 13.108], [9.866, 4.404, 7.634], [2.958, 8.336, 9.142], [9.878, 2.772, 9.923], [4.779, 7.23, 7.308], [6.358, 0.833, 6.455], [9.329, 1.511, 10.752], [8.28, 4.0, 5.625], [10.03, 7.358, 5.911], [0.396, 3.266, 5.526], [7.738, 0.859, 7.353], [7.804, 1.86, 11.296], [0.888, 8.255, 5.785], [6.811, 3.658, 6.217], [9.535, 7.914, 11.019], [4.767, 10.306, 11.077], [4.859, 0.7, 7.171], [10.503, 3.997, 9.068], [4.815, 5.96, 12.499], [8.712, 4.235, 11.968], [3.263, 0.778, 7.605], [5.823, 3.272, 9.092], [3.23, 4.856, 10.748], [3.914, 7.117, 8.651], [10.159, 9.804, 7.489], [7.422, 9.397, 14.777], [6.037, 6.415, 6.666], [4.265, 3.652, 8.632], [0.799, 4.552, 12.482], [5.64, 1.752, 9.62], [1.599, 3.691, 8.945], [3.959, 6.287, 11.207], [0.844, 1.93, 6.332], [7.196, 6.24, 7.825], [6.655, 10.052, 5.474], [10.175, 5.834, 5.345], [3.624, 2.096, 11.491], [0.476, 8.097, 10.291], [2.39, 1.992, 6.894], [2.775, 7.347, 11.503], [4.289, 1.171, 10.339], [7.415, 8.677, 5.868], [10.151, 1.105, 14.94], [8.968, 9.136, 11.946], [3.193, 0.936, 9.181], [9.21, 0.554, 8.0], [8.287, 7.394, 8.243], [2.244, 8.913, 15.192], [6.299, 2.237, 5.61], [8.869, 8.301, 5.224], [2.044, 8.481, 10.515], [10.222, 1.77, 7.531], [10.292, 5.242, 10.069], [10.13, 1.07, 12.068], [7.322, 3.435, 11.685], [7.6, 8.695, 7.51], [9.086, 0.377, 9.602], [2.43, 9.941, 7.135], [10.048, 5.14, 11.692], [6.541, 6.112, 19.728], [6.406, 9.964, 15.918], [5.134, 8.411, 18.192], [6.514, 9.293, 23.353], [8.434, 6.895, 19.232], [2.92, 0.506, 19.689], [3.016, 9.296, 23.355], [10.015, 5.565, 19.689], [9.996, 2.927, 18.805], [1.247, 1.718, 19.231], [6.587, 0.484, 19.694], [4.76, 6.89, 21.35], [1.139, 5.676, 17.525], [2.692, 2.985, 18.69], [4.759, 2.893, 22.927], [10.012, 6.854, 23.312], [1.262, 9.615, 21.541], [3.012, 4.041, 23.364], [8.295, 5.616, 17.705], [6.51, 1.6, 23.297], [10.271, 8.031, 18.935], [3.013, 0.23, 21.821], [1.255, 1.645, 21.342], [6.514, 0.231, 21.824], [4.758, 1.64, 21.341], [4.847, 0.644, 17.607], [10.014, 0.235, 21.827], [10.014, 9.298, 23.359], [7.932, 8.479, 18.131], [4.763, 9.613, 21.536], [8.263, 1.644, 21.345], [4.764, 8.147, 22.931], [10.02, 4.437, 17.514], [6.746, 4.436, 16.944], [1.26, 2.893, 22.932], [9.963, 10.17, 13.522], [6.507, 4.041, 23.354], [1.285, 6.754, 19.233], [8.295, 1.749, 19.196], [4.948, 1.194, 15.586], [8.265, 8.147, 22.932], [8.943, 9.011, 15.222], [6.511, 5.481, 21.83], [3.011, 5.482, 21.837], [6.522, 9.852, 17.977], [1.438, 8.633, 16.548], [1.263, 8.149, 22.936], [10.01, 1.602, 23.302], [6.296, 2.643, 15.854], [2.063, 1.93, 13.735], [8.238, 0.612, 17.591], [10.012, 5.484, 21.838], [8.266, 6.893, 21.349], [1.495, 1.667, 15.646], [10.002, 0.489, 19.691], [6.803, 3.076, 18.646], [8.263, 4.367, 21.544], [8.266, 9.616, 21.539], [1.209, 0.646, 17.5], [3.013, 6.854, 23.308], [8.641, 3.779, 16.159], [3.008, 1.599, 23.292], [1.262, 4.368, 21.549], [6.516, 6.851, 23.302], [4.753, 6.4, 14.429], [3.006, 5.564, 19.759], [4.758, 4.364, 21.539], [8.261, 2.895, 22.931], [10.01, 4.044, 23.364], [4.648, 6.671, 19.167], [4.852, 5.139, 17.769], [1.258, 6.896, 21.354], [3.446, 7.89, 14.846], [1.289, 9.341, 13.924], [3.111, 9.691, 17.925], [3.437, 2.436, 16.012], [6.205, 5.703, 15.499], [3.111, 0.257, 12.817], [6.57, 8.53, 13.713], [3.436, 4.99, 14.703], [2.887, 4.405, 16.891], [5.134, 0.613, 13.692], [9.648, 6.671, 12.058], [2.732, 3.764, 12.851], [0.886, 3.397, 16.325], [8.113, 2.47, 14.57], [4.715, 2.197, 19.196], [2.852, 7.946, 19.074], [3.03, 10.374, 15.482], [9.897, 9.561, 17.426], [7.877, 0.277, 13.874], [6.599, 10.161, 12.164]]}, "run_times": ["melt and quench of 2 cells with the learned potential PET-MAD, 64 runs (164 atoms): 2,638 to 8,267 s each on 4 vCPUs (AMD EPYC, Intel Xeon).", "r²SCAN relaxation, 128 runs (164 atoms): 107 to 719 s each on 16 vCPUs (AMD EPYC, Intel Xeon).", "HSE06 single point, 4 runs (164 atoms): 399 to 619 s each on 16 vCPUs (AMD EPYC, Intel Xeon)."]}